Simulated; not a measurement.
{"formula": "BaMnB2O5", "space_group": "P2_1/c", "property": "electric field gradients and quadrupole couplings", "method": {"name": "r²SCAN+U (U = 1.7 eV on Mn)", "program": "dft", "known_error": "In our tests on 74 crystals, none a known magnet or with a U, 83 quadrupole couplings lay typically 10% from the measured ones, but small ones can be far off, and in four salts with nearly degenerate d orbitals Fe's Mössbauer splittings were mostly 1.6 to 3 times too large."}, "notes": ["The gradients are for atoms at rest. Vzz is the tensor's principal value of largest size. A coupling is the size of eQVzz/h, for the isotope's tabulated quadrupole moment Q (Stone, IAEA, INDC(NDS)-0833, 2021). A site's number counts its element's sites in the structure's order.", "The gradients are those of the magnetic state, whose order, uneven filling of the orbitals or slight distortion can give a site a gradient or an asymmetry that the structure's symmetry forbids. Where it makes a site's atoms differ, the largest is given. An NQR line leaves out the hyperfine field of that order, which would split it.", "The remaining notes are on the crystal's structure and ground state.", "In our tests on oxides of divalent Mn or Ni, the gap in r²SCAN with a U was mostly too narrow, by up to 1.8 eV.", "r²SCAN+U can choose the wrong magnetic order, or give one to a crystal that really has none."], "structure": {"cell": {"a": 8.294, "b": 8.668, "c": 6.524, "beta": 92.74}, "sites": [["Ba", "4e", 0.1493, 0.0804, 0.224], ["Mn", "4e", 0.4681, 0.6882, 0.4702], ["B", "4e", 0.1792, 0.7171, 0.146], ["B", "4e", 0.2955, 0.0509, 0.6985], ["O", "4e", 0.0455, 0.7019, 0.594], ["O", "4e", 0.1737, 0.5538, 0.1233], ["O", "4e", 0.3232, 0.7183, 0.7188], ["O", "4e", 0.3305, 0.1693, 0.5724], ["O", "4e", 0.3608, 0.0299, 0.8906]], "relaxed_in": "r²SCAN+U (U = 1.7 eV on Mn)", "starting_structure": "a calculated one from the Materials Cloud three-dimensional crystals database, as copied in the data set Massive Atomic Diversity"}, "values": {"sites": {"Ba": {"Vzz_1e21_V_per_m2": 6.91, "asymmetry": 0.67, "isotope": "137Ba", "quadrupole_coupling_size_MHz": 39.4, "highest_NQR_line_MHz": 21.1}, "Mn": {"Vzz_1e21_V_per_m2": 4.89, "asymmetry": 0.26, "isotope": "55Mn", "quadrupole_coupling_size_MHz": 39.0, "highest_NQR_line_MHz": 11.6}, "B1": {"Vzz_1e21_V_per_m2": 2.57, "asymmetry": 0.55, "Vzz_axis": "at 89° to its shortest bond (to O)", "isotope": "11B", "quadrupole_coupling_size_MHz": 2.52, "highest_NQR_line_MHz": 1.32}, "B2": {"Vzz_1e21_V_per_m2": 2.65, "asymmetry": 0.43, "Vzz_axis": "at 89° to its shortest bond (to O)", "isotope": "11B", "quadrupole_coupling_size_MHz": 2.6, "highest_NQR_line_MHz": 1.34}, "O1": {"Vzz_1e21_V_per_m2": -6.32, "asymmetry": 0.45, "isotope": "17O", "quadrupole_coupling_size_MHz": 3.91, "highest_NQR_line_MHz": 1.13}, "O2": {"Vzz_1e21_V_per_m2": 8.31, "asymmetry": 0.31, "isotope": "17O", "quadrupole_coupling_size_MHz": 5.14, "highest_NQR_line_MHz": 1.51}, "O3": {"Vzz_1e21_V_per_m2": -6.63, "asymmetry": 0.51, "isotope": "17O", "quadrupole_coupling_size_MHz": 4.1, "highest_NQR_line_MHz": 1.18}, "O4": {"Vzz_1e21_V_per_m2": -5.9, "asymmetry": 0.77, "isotope": "17O", "quadrupole_coupling_size_MHz": 3.65, "highest_NQR_line_MHz": 1.0}, "O5": {"Vzz_1e21_V_per_m2": -5.75, "asymmetry": 0.65, "isotope": "17O", "quadrupole_coupling_size_MHz": 3.56, "highest_NQR_line_MHz": 0.997}}}, "ground_state": {"method": "r²SCAN+U", "program": "dft", "energy_above_hull_meV_per_atom": 0, "magnetic_order": "antiferromagnetic"}, "notes_on_the_results": {"notes": ["By Löwdin's projections, B1's p orbital along the axis of Vzz holds 0.55 electrons, and the two across it 0.64 each on average; B2's p orbital along the axis of Vzz holds 0.54 electrons, and the two across it 0.64 each on average. These counts move charge from anions to cations, so they compare only between sites with like neighbours, and to about 0.03 electron. In our tests an imbalance of under 0.2 electron followed the gradient poorly."]}, "run_times": {"this_property": ["r²SCAN+U single point with electric field gradients (36 atoms, 90 k-points, spin-polarised): 56 s on 16 vCPUs (AMD EPYC).", "r²SCAN+U single point (36 atoms, 90 k-points, spin-polarised): 67 s on 16 vCPUs (AMD EPYC).", "Together these used 33 vCPU-minutes."]}}